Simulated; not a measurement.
{"material": "amorphous SiO₂/largely crystalline HfO₂ with an oxide layer of 50% Be and 50% Cs", "family": "dipole layers between amorphous silica and largely crystalline hafnia", "design": {"dopant": "Cs", "codopant": "Be", "share": 50}, "added_cations_1e14_per_cm2": {"Be": 3.63, "Cs": 3.63}, "method": "Learned potentials made this structure. NEP89 quenched the two films, and PET-MAD relaxed them, and then, with every mass set to 25 u, melted the middle of the stack at 5000 K, held it at 3200 K for 4.5 ps, cooled it to 1400 K in 9 ps and then to 100 K, and relaxed it. r²SCAN at 500 eV (PAW, Γ point, dipole correction) then relaxed it for up to 12 steps, towards 0.12 eV/Å. Atoms tagged 0 stayed where the potentials put them, and those tagged 2 moved as one body. The undoped stacks' and crystalline oxides' values were calculated beforehand in the DFT code, with the same PAW files. A threshold shift is the vacuum step of a blank, which is the same stack with a layer of HfO₂, less this stack's.", "check_against_measurements": "This method missed its check: for six elements, differences between mean shifts were 0.32 V off, where 0.25 was allowed and predicting no change gives 0.44. That supports a large change's direction, and not its size. The other quantities are unchecked. No measured shift was compared for Be. No measured shift was compared for Cs.", "limits": "There is no silicon channel, gate metal or fixed charge, and the layer was put at the interface by hand. The potentials have no explicit long-range electrostatics. PET-MAD's energies favour large dipoles more than r²SCAN's do, so it probably exaggerates differences between layers. The slab's free faces can set its gap. The melt's height is fixed by an assumed volume for each oxide, which the added thickness mostly repeats.", "note": "This is one small glass. Its step scatters from glass to glass by 0.6 to 1.2 V, depending on the layer, so only the mean of many is a prediction. A state's shares are as the DFT code divides it among the atoms, and another division would give other shares.", "zero_of_the_shifts": "The blank only adds HfO₂ to HfO₂, which should shift nothing, yet its vacuum step lies 0.26 ± 0.05 V from that of the stack with no layer, for an unknown cause. So the zero of these shifts is unsure by about that much, and those from the blank were mostly more negative than the measured ones.", "threshold_shift_of_all_cells_V": {"mean": -1.373, "standard_error": 0.101, "cells": 124, "mean_from_the_stack_with_no_layer": -1.105}, "r2SCAN": {"vacuum_step_hafnia_less_silica_eV": -0.809, "slab_gap_eV": 3.871, "highest_filled_state_shares": {"O": 0.93, "Si": 0.04, "Hf": 0.02, "Be": 0.01, "Cs": 0.01}, "lowest_empty_state_shares": {"O": 0.48, "Si": 0.01, "Hf": 0.4, "Be": 0.01, "Cs": 0.09}, "threshold_shift_V": 0.035, "largest_force_left_eV_per_angstrom": 0.075, "dopants": {"Be": {"effective_coordination_number": 2.98, "oxygen_bond_angstrom": 1.585, "share_of_its_oxygens_on_Si": 0.4, "share_of_its_oxygens_on_Hf": 0.7}, "Cs": {"effective_coordination_number": 4.9, "oxygen_bond_angstrom": 3.104, "share_of_its_oxygens_on_Si": 0.47, "share_of_its_oxygens_on_Hf": 0.58}}, "Si_O_Si_bridges": 45, "oxygens_on_one_Si": 6, "O_O_bonds": 0}, "structure_from_the_learned_potentials": {"cell_angstrom": [10.5, 10.5, 29.0], "elements": "O O O O O O Si O O O O Si O Si O O O O O O Si Si O O O Si O O Si Si O O Si O O O Si Si O O O Si O Si O Si O O O O O Si Si Si O O Si Si O Si O Si O Si O O O Si O O O Si O O O Hf O O O Hf Hf Hf O O O Hf Hf O O O O O O O O O O O Hf O O Hf O Hf O Hf O O Hf Hf O O Hf O O Hf Hf Hf O O O O O Hf Hf Hf O O O O O O Hf O O O Hf Hf O O Hf Hf O O Be Cs Be O Cs Cs Be O O O Be Cs O O", "tags": "10001101011011010100010001101011110100110100101110011000110110110010001012112222121121221212222111111221211221212112211222212111121221121112221211111111111111", "positions_angstrom": [[0.137, 5.558, 12.517], [0.661, 9.747, 8.125], [6.392, 0.08, 5.86], [7.056, 6.276, 7.75], [9.219, 1.088, 11.72], [6.584, 4.398, 9.6], [3.548, 4.322, 8.372], [1.225, 0.333, 12.524], [1.014, 5.761, 5.502], [1.765, 9.219, 10.532], [5.787, 7.585, 12.538], [2.032, 4.522, 5.801], [3.578, 6.872, 11.536], [6.564, 9.243, 9.915], [0.21, 8.219, 6.007], [8.599, 2.088, 9.411], [8.786, 9.761, 6.85], [3.606, 5.354, 9.574], [6.623, 9.384, 8.274], [3.448, 2.837, 9.019], [7.683, 5.137, 8.681], [4.545, 8.178, 11.754], [4.848, 4.446, 7.402], [6.923, 8.059, 5.925], [3.56, 4.6, 5.149], [10.302, 6.076, 9.464], [4.999, 4.422, 11.662], [0.083, 6.417, 7.913], [1.553, 10.29, 9.357], [8.781, 2.547, 7.874], [7.406, 8.033, 10.508], [2.494, 4.536, 11.906], [1.894, 9.351, 12.139], [3.472, 9.215, 12.558], [0.452, 0.403, 5.747], [0.521, 2.913, 12.027], [10.4, 6.648, 6.303], [6.131, 1.59, 6.427], [0.646, 4.775, 10.026], [8.984, 7.683, 12.787], [1.228, 3.154, 5.352], [0.919, 4.438, 11.59], [7.602, 1.926, 6.987], [0.953, 1.858, 6.313], [0.048, 7.259, 10.546], [5.069, 4.354, 5.796], [8.764, 5.734, 9.686], [5.004, 9.015, 10.427], [7.151, 2.774, 11.56], [2.431, 1.623, 6.922], [10.278, 2.245, 7.367], [0.316, 1.346, 11.572], [7.941, 1.53, 10.78], [3.51, 1.493, 8.115], [5.62, 2.829, 5.476], [5.017, 1.381, 7.581], [8.435, 8.493, 14.174], [6.58, 4.319, 11.23], [8.871, 6.285, 5.817], [3.727, 5.31, 11.183], [0.817, 1.083, 10.052], [7.275, 6.494, 6.158], [7.341, 5.51, 11.955], [10.394, 7.17, 12.16], [2.263, 4.556, 7.413], [8.531, 4.134, 7.742], [6.988, 0.259, 10.519], [10.399, 9.663, 6.679], [6.222, 5.468, 5.403], [3.064, 0.186, 8.924], [1.044, 8.135, 12.795], [7.186, 9.444, 6.739], [0.645, 0.271, 16.426], [4.088, 10.312, 23.839], [2.203, 6.616, 18.179], [9.338, 8.161, 19.707], [9.324, 2.665, 21.837], [7.584, 7.871, 23.793], [7.59, 10.314, 23.841], [5.836, 3.912, 23.421], [5.825, 2.975, 19.565], [7.587, 1.254, 22.316], [0.614, 1.508, 20.236], [5.736, 1.555, 17.991], [4.086, 2.619, 23.788], [0.656, 0.246, 18.583], [4.09, 6.499, 22.315], [9.337, 0.135, 22.027], [5.486, 9.54, 18.346], [4.085, 5.062, 23.847], [9.378, 1.289, 18.423], [2.33, 2.658, 21.836], [0.591, 5.058, 23.851], [9.332, 7.912, 21.836], [5.839, 0.136, 22.024], [0.815, 3.939, 19.595], [1.605, 8.291, 16.089], [2.549, 9.574, 18.626], [0.401, 5.475, 18.444], [7.658, 6.78, 20.221], [7.604, 4.061, 20.126], [5.84, 9.164, 23.413], [5.833, 2.662, 21.833], [7.57, 5.371, 18.59], [7.586, 5.063, 23.85], [2.52, 2.806, 19.801], [8.399, 7.228, 15.277], [0.581, 2.616, 23.791], [9.334, 3.913, 23.425], [5.958, 7.996, 19.583], [5.839, 5.383, 22.031], [6.261, 6.837, 18.074], [7.587, 6.502, 22.321], [4.058, 3.972, 19.658], [9.87, 9.116, 17.841], [2.341, 9.161, 23.414], [0.591, 6.496, 22.318], [7.403, 0.373, 18.256], [8.144, 0.287, 16.454], [2.346, 7.908, 21.829], [7.58, 2.62, 23.794], [4.094, 7.869, 23.787], [9.339, 5.386, 22.039], [2.246, 7.956, 19.734], [4.087, 1.25, 22.313], [10.02, 7.761, 16.36], [0.51, 6.684, 20.128], [9.272, 6.742, 18.124], [3.364, 10.497, 16.18], [0.596, 7.867, 23.785], [7.708, 9.298, 19.559], [2.339, 5.38, 22.028], [9.338, 9.165, 23.419], [7.508, 1.557, 20.062], [0.516, 9.258, 20.049], [0.589, 10.308, 23.844], [9.308, 2.811, 19.718], [4.002, 0.416, 18.03], [6.297, 4.072, 17.943], [2.335, 0.132, 22.025], [0.586, 1.248, 22.318], [2.337, 3.912, 23.421], [9.281, 4.2, 18.118], [5.84, 7.911, 21.829], [7.092, 7.124, 11.754], [5.188, 7.847, 15.563], [1.94, 9.839, 16.161], [2.272, 1.69, 18.137], [8.349, 4.374, 14.575], [5.489, 0.899, 13.725], [1.876, 6.95, 16.733], [4.104, 7.289, 20.142], [0.648, 5.976, 16.398], [9.713, 9.268, 14.924], [9.59, 10.431, 16.044], [1.77, 2.596, 15.25], [7.188, 9.373, 13.962], [4.074, 1.365, 20.115]]}, "structure_after_r2SCAN": {"cell_angstrom": [10.5, 10.5, 29.0], "elements": "O O O O O O Si O O O O Si O Si O O O O O O Si Si O O O Si O O Si Si O O Si O O O Si Si O O O Si O Si O Si O O O O O Si Si Si O O Si Si O Si O Si O Si O O O Si O O O Si O O O Hf O O O Hf Hf Hf O O O Hf Hf O O O O O O O O O O O Hf O O Hf O Hf O Hf O O Hf Hf O O Hf O O Hf Hf Hf O O O O O Hf Hf Hf O O O O O O Hf O O O Hf Hf O O Hf Hf O O Be Cs Be O Cs Cs Be O O O Be Cs O O", "tags": "10001101011011010100010001101011110100110100101110011000110110110010001012112222121121221212222111111221211221212112211222212111121221121112221211111111111111", "positions_angstrom": [[0.189, 5.551, 12.497], [0.661, 9.747, 8.125], [6.392, 0.08, 5.86], [7.056, 6.276, 7.75], [9.238, 1.109, 11.73], [6.588, 4.427, 9.619], [3.548, 4.322, 8.372], [1.24, 0.32, 12.503], [1.014, 5.761, 5.502], [1.781, 9.212, 10.523], [5.87, 7.732, 12.565], [2.032, 4.522, 5.801], [3.69, 6.895, 11.543], [6.594, 9.268, 9.916], [0.21, 8.219, 6.007], [8.619, 2.1, 9.411], [8.786, 9.761, 6.85], [3.629, 5.365, 9.568], [6.623, 9.384, 8.274], [3.448, 2.837, 9.019], [7.683, 5.137, 8.681], [4.601, 8.244, 11.765], [4.848, 4.446, 7.402], [6.923, 8.059, 5.925], [3.56, 4.6, 5.149], [10.315, 6.055, 9.456], [5.035, 4.443, 11.682], [0.083, 6.417, 7.913], [1.556, 10.287, 9.356], [8.781, 2.547, 7.874], [7.456, 8.07, 10.508], [2.532, 4.565, 11.882], [1.949, 9.361, 12.126], [3.521, 9.268, 12.535], [0.452, 0.403, 5.747], [0.574, 2.909, 12.015], [10.4, 6.648, 6.303], [6.131, 1.59, 6.427], [0.654, 4.744, 10.002], [9.132, 7.768, 12.757], [1.228, 3.154, 5.352], [0.96, 4.429, 11.565], [7.602, 1.926, 6.987], [0.953, 1.858, 6.313], [0.108, 7.239, 10.519], [5.069, 4.354, 5.796], [8.773, 5.734, 9.682], [5.038, 9.03, 10.403], [7.208, 2.818, 11.56], [2.431, 1.623, 6.922], [10.278, 2.245, 7.367], [0.341, 1.342, 11.569], [7.965, 1.557, 10.781], [3.51, 1.493, 8.115], [5.62, 2.829, 5.476], [5.017, 1.381, 7.581], [8.813, 8.501, 14.239], [6.619, 4.36, 11.254], [8.871, 6.285, 5.817], [3.778, 5.338, 11.177], [0.816, 1.082, 10.041], [7.275, 6.494, 6.158], [7.359, 5.572, 11.974], [10.497, 7.164, 12.132], [2.263, 4.556, 7.413], [8.531, 4.134, 7.742], [7.02, 0.282, 10.517], [10.399, 9.663, 6.679], [6.222, 5.468, 5.403], [3.064, 0.186, 8.924], [1.182, 8.081, 12.77], [7.186, 9.444, 6.739], [1.272, 0.565, 16.168], [4.801, 10.699, 23.648], [2.917, 7.004, 17.99], [10.026, 8.531, 19.523], [10.037, 3.053, 21.647], [8.297, 8.259, 23.603], [8.303, 10.702, 23.651], [6.548, 4.3, 23.231], [6.522, 3.348, 19.342], [8.3, 1.642, 22.126], [1.321, 1.856, 20.03], [6.417, 1.923, 17.767], [4.798, 3.006, 23.598], [1.335, 0.604, 18.355], [4.803, 6.887, 22.125], [10.05, 0.523, 21.837], [6.186, 9.915, 18.175], [4.797, 5.45, 23.656], [10.071, 1.653, 18.233], [3.043, 3.046, 21.646], [1.303, 5.446, 23.66], [10.045, 8.3, 21.645], [6.552, 0.524, 21.834], [1.532, 4.289, 19.436], [2.248, 8.617, 15.894], [3.264, 9.945, 18.471], [1.15, 5.822, 18.292], [8.373, 7.15, 20.036], [8.288, 4.432, 19.93], [6.552, 9.552, 23.223], [6.546, 3.05, 21.643], [8.297, 5.74, 18.406], [8.298, 5.451, 23.66], [3.223, 3.139, 19.606], [9.086, 7.238, 15.284], [1.293, 3.004, 23.601], [10.047, 4.301, 23.235], [6.672, 8.372, 19.401], [6.552, 5.771, 21.841], [6.997, 7.215, 17.901], [8.3, 6.89, 22.131], [4.751, 4.316, 19.402], [10.453, 9.499, 17.591], [3.054, 9.548, 23.223], [1.304, 6.884, 22.128], [8.079, 0.73, 18.07], [8.77, 0.746, 16.233], [3.059, 8.296, 21.639], [8.292, 3.008, 23.603], [4.807, 8.257, 23.596], [10.051, 5.774, 21.848], [2.963, 8.32, 19.55], [4.8, 1.638, 22.123], [10.697, 8.032, 16.203], [1.241, 7.05, 19.96], [10.031, 7.088, 17.986], [4.013, 10.812, 16.001], [1.308, 8.255, 23.595], [8.406, 9.675, 19.397], [3.052, 5.768, 21.838], [10.051, 9.553, 23.228], [8.196, 1.928, 19.846], [1.2, 9.621, 19.8], [1.301, 10.695, 23.654], [10.017, 3.168, 19.524], [4.68, 0.763, 17.834], [7.033, 4.441, 17.708], [3.048, 0.52, 21.834], [1.299, 1.636, 22.128], [3.049, 4.3, 23.231], [10.007, 4.56, 17.954], [6.553, 8.299, 21.639], [7.126, 7.188, 11.766], [5.47, 7.792, 15.538], [2.582, 10.168, 15.93], [2.947, 2.041, 17.924], [8.676, 4.375, 14.734], [6.395, 1.116, 14.222], [2.548, 7.274, 16.538], [4.818, 7.658, 19.951], [1.384, 6.262, 16.237], [10.095, 9.442, 14.801], [10.177, 10.672, 15.91], [2.475, 2.95, 15.004], [7.448, 9.215, 14.258], [4.776, 1.724, 19.916]]}, "run_times": ["melt and quench of 2 cells with the learned potential PET-MAD, 64 runs (158 atoms): 2,095 to 4,221 s each on 4 vCPUs (AMD EPYC, Intel Xeon).", "r²SCAN relaxation, 125 runs (158 atoms): 93 to 1,151 s each on 16 vCPUs (AMD EPYC, Intel Xeon).", "HSE06 single point, 4 runs (158 atoms): 336 to 896 s each on 16 vCPUs (AMD EPYC, Intel Xeon)."]}